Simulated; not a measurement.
{"material": "rock-salt BaO with 2 Mg for Ba in 16 formula units, with its cations in a quasi-random order, stress-free", "wanted": "its permittivity, soft modes and gap, as a capacitor's dielectric", "series": ["rock-salt MO with 2 Mg for M in 16 formula units, with its cations in a quasi-random order, stress-free: M changes", "rock-salt BaO with n times 1 Mg for Ba, with its cations in a quasi-random order, stress-free: the share changes", "rock-salt BaO with 2 M for Ba in 16 formula units, with its cations in a quasi-random order, stress-free: M changes"], "method": "Plane-wave PAW DFT in VASP 6.6.1 (a patched build, r10), at 0 K and without spin, in a neutral periodic cell, Ba₁₄Mg₂O₁₆. It has a cutoff of 600 eV, mostly the GW potentials, a correction for Pulay stress, and 16 k-points, moved a quarter of a step off Γ. Its cations' order is the one in that cell whose pair correlations are nearest to a random alloy's. The learned potential PET-MAD searched for distortions from 34 shaken starts, and PBEsol relaxed its lowest 3 minima and went on from the lowest. Each functional relaxed the atoms and the lattice itself, and went on downhill wherever a vibration at Γ was unstable, alone or with a strain, whose stiffness was taken from the learned potential. So only distortions with this cell's period were tried. PBEsol then relaxed the cell again from the lowest minimum of at least eight more searches, each four times as long as the first and from another seed. None ended in another form of this phase that was clearly lower. Lower forms may remain. Force constants are by central differences: along all 93 directions in PBEsol, and along the soft and polar ones (33 in r²SCAN+rVV10 and 36 in the LDA) in the others, with PBEsol's between the rest. Optical permittivities and Born charges are by perturbation theory, which VASP doesn't have for meta-GGAs. So each permittivity that is labelled r²SCAN+rVV10 has that functional's structure and forces, but PBEsol's optical part and Born charges on that structure. For fields of 1 MV/cm, the atoms are relaxed at fixed strain under the field's forces on their zero-field Born charges, with the symmetry that the field leaves. Gaps are on a finer mesh through Γ. A hybrid's is for the r²SCAN+rVV10 structure, as PBEsol's gap there plus the hybrid's change from it on a coarse mesh. The dielectric-dependent hybrid is PBE0 with its share of exact exchange set to 1 over PBEsol's mean optical permittivity there.", "definitions": "Permittivities are relative and at fixed strain, for one domain with classical ions at 0 K, and have no part from moving walls, hopping defects or carriers. a, b and c are the conventional axes of the ideal rock-salt structure, as this cell deforms them. Where it shears them, values along a, b and c are along the three perpendicular directions that lie nearest to them. A mean is a third of the trace. A numerical range is for every force constant being 0.1 eV/Å² stiffer or softer, and a permittivity is given as over a value where a direction that carries a dipole is too flat to resolve. The permittivity between two fields is the change in electric displacement over the change in field, each applied to the relaxed cell. An axis's soft mode is the lowest transverse vibration that gives at least a tenth of the ions' permittivity along it, or else the one that gives most. Where several give about a tenth, a slight change in the forces can change which that is. A negative frequency is an imaginary one. A polar distortion is one that allows a polarisation which the ions on their ideal sites wouldn't, and may be only a dopant's off-centring. Shifts are from the nearest ideal sites, less the anions' mean shift. Their polarisation has no part from the electrons, and includes that of the atoms that move around a dopant or vacancy, which isn't ferroelectricity. Space groups hold within 0.012 Å, and coordinations are Hoppe's effective ones. A cell's framework is the bonds of the cations on Ba's sites, up to 1.3 times each one's mean length. The cell counts as its phase while it keeps most of the ideal framework's bonds, gains few others, and keeps roughly its shape, so it may be tilted, distorted, or rebuilt around a dopant.", "known_errors": ["Against measurements, where the first method is judged by marks that were set beforehand. In these checks alone, a cell with any polar distortion counts as having a 1/ε of 0, since none of the measured crystals is ferroelectric.", "1/ε of rock-salt oxides at room temperature, in r²SCAN+rVV10, PBEsol and the LDA: 4 values are off by a mean 20%, 32% and 29%, or with signs −18%, −32% and −27% (mark 20%). That passes.", "1/ε between undoped oxides or their axes, in r²SCAN+rVV10, PBEsol and the LDA: 20 changes are off by 23%, 24% and 26% of their mean size (mark 50%); the sign is right in 20, 20 and 20 of 20 (mark 80%). That passes. Scored again afterwards, with each polar cell's own permittivity: 20 changes are off by 24%, 26% and 26% of their mean size; the sign is right in 20, 19 and 20 of 20.", "1/ε with doping or alloying, in rutile, perovskites and MgO, where Al in rutile has only a sign, in r²SCAN+rVV10, PBEsol and the LDA: 7 changes are off by 132%, 122% and 136% of their mean size (mark 50%); the sign is right in 8, 5 and 7 of 10 (mark 80%). That misses. Scored again afterwards, with each polar cell's own permittivity: 7 changes are off by 62%, 72% and 63% of their mean size; the sign is right in 8, 6 and 7 of 10.", "The permittivity in a field has no check against measurements for such oxides.", "Undoped oxides' soft modes at room temperature, in r²SCAN+rVV10, PBEsol and the LDA: 11 values are off by a mean 17%, 27% and 15%, or with signs −14%, −27% and −9% (mark 15%). That misses.", "Undoped oxides' lattice constants at room temperature, in r²SCAN+rVV10, PBEsol and the LDA: 12 values are off by a mean 0.2%, 0.3% and 1.2%, or with signs −0.2%, −0.3% and −1.2% (mark 0.5%). That passes.", "Undoped oxides' optical permittivity, which for the first method is PBEsol's on its structure, in r²SCAN+rVV10, PBEsol and the LDA: 7 values are off by a mean 15%, 16% and 15%, or with signs 15%, 16% and 15% (mark 10%). That misses.", "Undoped oxides' gaps, mostly optical ones, in HSE06, the dielectric-dependent hybrid, r²SCAN+rVV10, PBEsol and the LDA: 18 values are off by a mean 8%, 6%, 29%, 42% and 40%, or with signs −2.6%, 3.0%, −29%, −42% and −40% (mark 10%); 11 changes are off by 38%, 20%, 38%, 48% and 43% of their mean size (mark 50%); the sign is right in 10, 11, 10, 9 and 10 of 11 (mark 80%). That passes.", "A finer k-mesh moved a soft mode's force constant by up to 0.1 eV/Å² in rutile, anatase and SrTiO₃, which is about 3% of a permittivity of 100, and 30% of one of 1,000. Equivalent axes can differ by as much. Four cases were repeated whole on finer meshes, which moved their gaps by under 1%.", "In the first 63 repeats in Quantum ESPRESSO, with other potentials, PBEsol's 1/ε differed by a median 3%. Soft crystals differed more: KTaO₃'s permittivity was about 330 here and 2,500 there, and BaO's 109 and 75.", "A doped cell is one arrangement, and not an average over them. So the arrangement, and the cell's shape, can decide the sign of a change, and of a trend with the share.", "The learned potential slightly favours polar forms. Of the first 135 cells that were searched again from another seed, two ended lower, by 1 and 4 meV per formula unit. "], "doubts": ["Some of these results are doubtful; see the notes after them."], "static_permittivity_along_a_b_c": {"r²SCAN+rVV10": [26.4, 26.7, 26.7], "PBEsol": [32.7, 34.0, 34.0], "LDA": [29.6, 31.3, 31.3]}, "mean_static_permittivity": {"r²SCAN+rVV10": 26.6, "PBEsol": 33.5, "LDA": 30.7}, "principal_static_permittivities": {"r²SCAN+rVV10": [26.1, 26.3, 27.4], "PBEsol": [32.6, 32.7, 35.4], "LDA": [29.6, 30.2, 32.3]}, "optical_permittivity_along_a_b_c": {"PBEsol on the r²SCAN+rVV10 structure": [4.21, 4.19, 4.19], "PBEsol": [4.22, 4.21, 4.21], "LDA": [4.26, 4.24, 4.24]}, "along c (the most polarisable axis in PBEsol)": {"static_permittivity's_numerical_range": {"r²SCAN+rVV10": [25.7, 27.8], "PBEsol": [32.2, 36.1], "LDA": [29.8, 32.9]}, "permittivity_between_fields_of_±1_MV_per_cm": {"r²SCAN+rVV10": 26.7, "PBEsol": 33.7, "LDA": 31.0}, "polarisation_gained_in_each_field_uC_per_cm2": {"r²SCAN+rVV10": [2.24, 2.3], "PBEsol": [2.82, 2.97], "LDA": [2.61, 2.7]}, "energy_stored_in_each_field_J_per_cm3": {"r²SCAN+rVV10": [1.11, 1.15], "PBEsol": [1.39, 1.49], "LDA": [1.29, 1.35]}}, "soft_mode_along_a_b_c_per_cm": {"r²SCAN+rVV10": [140, 150, 150], "PBEsol": [106, 114, 114], "LDA": [109, 130, 130]}, "its_share_of_the_ions'_permittivity": {"r²SCAN+rVV10": [0.18, 0.25, 0.25], "PBEsol": [0.16, 0.11, 0.11], "LDA": [0.1, 0.1, 0.1]}, "the_cell's_lowest_and_highest_optical_vibration_per_cm": {"PBEsol": [43, 526]}, "gap_eV": {"r²SCAN+rVV10": 2.78, "PBEsol": 2.39, "LDA": 2.26, "HSE06": 3.81, "dielectric-dependent hybrid": 4.43}, "dielectric-dependent_hybrid's_share_of_exact_exchange": 0.238, "space_group": {"r²SCAN+rVV10": "Cm, with a polar distortion", "PBEsol": "Cm, with a polar distortion", "LDA": "Cm, with a polar distortion"}, "a_b_c_A": {"r²SCAN+rVV10": [5.476, 5.451, 5.451], "PBEsol": [5.46, 5.421, 5.421], "LDA": [5.392, 5.368, 5.368]}, "angles_deg": {"r²SCAN+rVV10": [91.0, 90.7, 89.3], "PBEsol": [90.9, 90.7, 89.3], "LDA": [90.9, 90.6, 89.4]}, "volume_per_formula_unit_A3": {"r²SCAN+rVV10": 40.66, "PBEsol": 40.1, "LDA": 38.83}, "mean_polar_shift_of_Ba_along_a_b_c_A": {"r²SCAN+rVV10": [-0.117, -0.084, 0.084], "PBEsol": [-0.132, -0.088, 0.088], "LDA": [-0.121, -0.083, 0.083]}, "polarisation_of_the_ions'_shifts_by_formal_charges_uC_per_cm2": {"r²SCAN+rVV10": 21.3, "PBEsol": 22.5, "LDA": 21.9}, "what_explains_them_in_r²SCAN+rVV10": {"by_element": {"Mg": {"mean_bond_A": 1.962, "shortest_bond_A": 1.948, "coordination": 3.0, "largest_shift_A": 1.06, "mean_PBEsol_born_charge_along_a_b_c_e": [1.9, 1.88, 1.88]}, "Ba": {"mean_bond_A": 2.725, "shortest_bond_A": 2.497, "coordination": 5.7, "largest_shift_A": 0.29, "mean_PBEsol_born_charge_along_a_b_c_e": [2.69, 2.7, 2.7]}, "O": {"largest_shift_A": 0.38, "mean_PBEsol_born_charge_along_a_b_c_e": [-2.59, -2.59, -2.59]}}, "framework's_bonds": {"ideal": 96, "lost": 6, "new": 0}, "valence_edge": {"over_the_mean_potential_at_the_oxygen_cores_eV": 121.31, "elements'_shares": {"O": 0.86, "Ba": 0.14}}, "conduction_edge": {"over_the_mean_potential_at_the_oxygen_cores_eV": 124.09, "elements'_shares": {"Ba": 0.82, "O": 0.17}}}, "changes": {"from": "rock-salt BaO, stress-free", "1000 over the mean static permittivity": {"r²SCAN+rVV10": 18.8, "PBEsol": 20.6, "LDA": 22.1, "methods_agree_on_the_sign": "yes"}, "the permittivity between fields of ±1 MV/cm along the most polarisable axis": {"r²SCAN+rVV10": -24.6, "PBEsol": -54.5, "LDA": -51.2, "methods_agree_on_the_sign": "yes"}, "the gap, in eV": {"r²SCAN+rVV10": 0.5, "PBEsol": 0.55, "LDA": 0.59, "HSE06": 0.5, "dielectric-dependent hybrid": 0.53, "methods_agree_on_the_sign": "yes"}}, "r²SCAN+rVV10_structure": {"cell_A": [[5.475, 5.438, 5.371], [5.543, 5.531, -5.531], [-5.408, 5.463, -5.463]], "fractional_positions": {"Mg": "0.2500 0.9151 0.7524; 0.2500 0.1562 0.9924", "Ba": "0.0093 0.2510 0.2514; 0.9937 0.9957 0.9939; 0.9995 0.7329 0.7542; 0.0144 0.4838 0.5135; 0.4856 0.2482 0.7491; 0.2500 0.5008 0.2392; 0.2500 0.7524 0.4913; 0.4907 0.0103 0.4920; 0.7398 0.0041 0.2532; 0.7703 0.2415 0.5196; 0.7602 0.4939 0.7634; 0.5063 0.7393 0.2503; 0.5005 0.4823 0.0047; 0.7297 0.7618 0.9993", "O": "0.0382 0.9974 0.5384; 0.0254 0.2584 0.7863; 0.9703 0.5322 0.0018; 0.4746 0.0338 0.0109; 0.2500 0.0272 0.2055; 0.5052 0.5079 0.5038; 0.9948 0.7631 0.2487; 0.2500 0.5246 0.7254; 0.2500 0.2772 0.4716; 0.5297 0.2525 0.2814; 0.7458 0.9995 0.7465; 0.4618 0.7855 0.7502; 0.2500 0.7790 0.9619; 0.7542 0.4954 0.2507; 0.7520 0.2475 0.9994; 0.7480 0.7495 0.4974"}}, "notes_on_the_results": {"doubts": ["In PBEsol and the LDA the cell is polar, so its permittivity may be a frozen ferroelectric's, and far from that at room temperature."]}, "run_times": ["a search with the learned potential PET-MAD, 3 runs (16 to 32 atoms): 26 to 94 s each on 16 vCPUs (AMD EPYC, Intel Xeon).", "PBEsol relaxation in VASP, 11 runs (32 atoms): 355 to 924 s each on 32 vCPUs (AMD EPYC, Intel Xeon).", "PBEsol forces on displaced atoms in VASP, 8 runs (32 atoms): 1,203 to 2,243 s each on 32 vCPUs (AMD EPYC, Intel Xeon).", "r²SCAN+rVV10 relaxation in VASP, 2 runs (32 atoms): 1,239 to 2,897 s each on 32 vCPUs (Intel Xeon).", "PBEsol permittivity and Born charges by perturbation theory in VASP, 2 runs (32 atoms): 1,958 to 3,317 s each on 32 vCPUs (AMD EPYC, Intel Xeon).", "r²SCAN+rVV10 forces on displaced atoms in VASP, 12 runs (32 atoms): 915 to 1,584 s each on 32 vCPUs (AMD EPYC, Intel Xeon).", "r²SCAN+rVV10 relaxation under constant forces in VASP, 2 runs (32 atoms): 1,603 to 2,102 s each on 32 vCPUs (AMD EPYC).", "PBEsol relaxation under constant forces in VASP, 2 runs (32 atoms): 638 to 682 s each on 32 vCPUs (AMD EPYC, Intel Xeon).", "LDA relaxation in VASP (32 atoms): 440 s on 32 vCPUs (Intel Xeon).", "LDA forces on displaced atoms in VASP, 5 runs (32 atoms): 279 to 2,126 s each on 32 vCPUs (AMD EPYC, Intel Xeon).", "LDA permittivity and Born charges by perturbation theory in VASP (32 atoms): 2,049 s on 32 vCPUs (Intel Xeon).", "LDA relaxation under constant forces in VASP, 2 runs (32 atoms): 282 to 443 s each on 32 vCPUs (AMD EPYC, Intel Xeon).", "a search with the learned potential PET-MAD, 8 runs (32 atoms): 119 to 219 s each on 32 vCPUs (AMD EPYC, Intel Xeon).", "r²SCAN+rVV10 levels on a fine mesh in VASP (32 atoms): 840 s on 32 vCPUs (Intel Xeon).", "PBEsol levels on a fine mesh in VASP, 2 runs (32 atoms): 527 to 539 s each on 32 vCPUs (AMD EPYC).", "LDA levels on a fine mesh in VASP (32 atoms): 389 s on 32 vCPUs (Intel Xeon).", "HSE06 single point in VASP, 3 runs (16 to 32 atoms): 140 to 2,106 s each on 32 vCPUs (AMD EPYC).", "dielectric-dependent hybrid single point in VASP (32 atoms): 2,790 s on 32 vCPUs (AMD EPYC).", "PBEsol relaxation in VASP, 4 runs (16 atoms): 27 to 214 s each on 16 vCPUs (AMD EPYC, Intel Xeon).", "PBEsol forces on displaced atoms in VASP, 2 runs (16 atoms): 86 to 486 s each on 16 vCPUs (AMD EPYC).", "r²SCAN+rVV10 relaxation in VASP, 2 runs (16 atoms): 439 to 1,218 s each on 16 vCPUs (AMD EPYC).", "PBEsol permittivity and Born charges by perturbation theory in VASP, 2 runs (16 atoms): 111 to 1,070 s each on 16 vCPUs (AMD EPYC, Intel Xeon).", "r²SCAN+rVV10 forces on displaced atoms in VASP, 3 runs (16 atoms): 383 to 1,448 s each on 16 vCPUs (AMD EPYC).", "LDA relaxation in VASP, 2 runs (16 atoms): 36 to 287 s each on 16 vCPUs (AMD EPYC, Intel Xeon).", "LDA forces on displaced atoms in VASP, 2 runs (16 atoms): 42 to 439 s each on 16 vCPUs (AMD EPYC).", "PBEsol levels on a fine mesh in VASP, 2 runs (16 atoms): 38 to 188 s each on 16 vCPUs (AMD EPYC, Intel Xeon)."]}